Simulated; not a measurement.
{"title": "K dissolved in HfB₂", "series": ["Guests in HfB₂, on the Hf site", "K in conducting borides, oxides and phosphides, on a metal's site"], "method": "Plane-wave PAW DFT in our DFT code, in a neutral periodic cell of the ideal crystal, of fixed size, at 0 K, with no zero-point energy or spin–orbit coupling. The learned potential PET-OMat-S 1.0 proposed starting structures, and gives none of the values. r²SCAN relaxed them with quicker settings: a 2×2×2 k-mesh, a smearing of 0.2 eV, coarser grids, larger cores for a host's late metals, and plane waves that fade out around 390 eV. r²SCAN's energies are single points at those structures, on a 5×5×5 mesh (interpolated from a coarser one) with that cutoff at 390 eV and a search for lower electronic and magnetic states, and are extrapolated from a smearing of 0.1 eV to none. PBEsol, RPBE and optB86b-vdW gave single points on the coarse mesh, with spin only where r²SCAN has moments and with those structures stretched to each one's own lattice, and take r²SCAN's correction for the mesh.", "definitions": "A solution energy is that of putting one guest atom in the crystal, and is positive where that costs energy. The guest comes from body-centred cubic K. A removed host atom goes to a reservoir at either of two limits. Each is where the host meets that pure element (hexagonal close-packed Hf; α-rhombohedral B) or, if that comes first, where the other element's vacancies cost nothing. Each method has its own limits, which are named as in r²SCAN. These are outer bounds, which ignore antisites, the host's other compounds and any that the guest would form. A relaxation volume is by how much the defect would swell the crystal at a fixed shape (which the bulk modulus also assumes), from the cell's pressure. The strain energy is roughly what that swelling would take off the solution energy, and hasn't been taken off. A route's highest saddle includes the making of any vacancy, and so is its activation energy in equilibrium, along its easiest direction. Routes and sites that aren't listed aren't compared, and may be lower.", "known_errors": "These solution energies haven't been checked against measurements. In compounds, activation energies were on average 51% off the measured ones, and 9 of 10 were too high. That misses our mark for the values. In tests, a final mesh 1.6 times as dense moved 9 solution energies by 0.03 eV on average (0.9% of their size, and 0.06 eV at most). Cells of twice the size moved 15 solution energies by 0.05 eV on average (1.4% of their size, and 0.19 eV at most). VASP in our DFT code's place moved 9 solution energies by 0.01 eV on average (0.3% of their size, and 0.03 eV at most).", "doubts": ["Some of these results are doubtful; see the notes after them."], "host": {"name": "HfB₂", "structure": "AlB₂ type", "space_group": "P6/mmm (191)", "r²SCAN lattice constants, Å": [3.137, 3.137, 3.479], "r²SCAN bulk modulus, GPa": 258, "supercell": "192 sites, at least 12.55 Å from their images", "formation energy, eV per atom": {"r²SCAN": -1.07, "PBEsol": -1.08, "RPBE": -0.98, "optB86b-vdW": -1.04}, "r²SCAN mean Bader charges, e": {"Hf": 1.7, "B": -0.85}, "r²SCAN chemical potentials, in eV from the pure elements'": {"Hf-rich": {"Hf": 0.0, "B": -1.6}, "B-rich": {"Hf": -3.21, "B": 0.0}}}, "sites": {"on the Hf site": {"solution energy, eV": {"against pure Hf": {"r²SCAN": 7.26, "PBEsol": 7.29, "RPBE": 7.25, "optB86b-vdW": 6.9}, "Hf-rich": {"r²SCAN": 7.26, "PBEsol": 7.29, "RPBE": 7.25, "optB86b-vdW": 6.9}, "B-rich": {"r²SCAN": 4.05, "PBEsol": 4.06, "RPBE": 4.31, "optB86b-vdW": 3.77}}, "agreement": "r²SCAN, PBEsol, RPBE and optB86b-vdW put its value against pure Hf from 6.90 to 7.29 eV, a spread of 5% of r²SCAN's value.", "in r²SCAN": {"guest's nearest atoms' distances, Å": {"B": [2.56, 2.56, 2.56, 2.56, 2.56, 2.56, 2.56, 2.56, 2.56, 2.56, 2.56, 2.56], "Hf": [3.13, 3.13, 3.13, 3.13, 3.13, 3.13]}, "guest's Bader charge, e": 0.49, "guest's Bader volume, Å³": 11.4, "guest's moment, μB": 0.0, "relaxation volume, Å³": 7.5, "those distances in the perfect crystal, Å": {"B": [2.51, 2.51, 2.51, 2.51, 2.51, 2.51, 2.51, 2.51, 2.51, 2.51, 2.51, 2.51], "Hf": [3.14, 3.14, 3.14, 3.14, 3.14, 3.14]}, "guest's distance from the site, Å": 0.0, "largest move of a host atom, Å": 0.06, "strain energy of the fixed cell, eV": 0.02, "atoms around the guest (x y z from it, Å)": "B 0.00 1.83 -1.79; B -1.58 0.92 -1.79; B -1.59 0.92 1.79; B 0.00 1.83 1.79; B 0.00 -1.83 1.79; B 1.59 -0.92 1.79; B -1.59 -0.92 1.79; B 0.00 -1.83 -1.79; B -1.59 -0.92 -1.79; B 1.59 -0.92 -1.79; B 1.59 0.92 1.79; B 1.59 0.92 -1.79; Hf -3.13 0.00 0.00; Hf -1.57 2.71 0.00; Hf 1.57 -2.71 0.00; Hf -1.56 -2.71 0.00; Hf 1.57 2.71 0.00; Hf 3.13 0.00 0.00"}}}, "compared": {"Hf-rich": {"each route's highest saddle over the guest on its lowest site, eV": {"by Hf vacancies": {"r²SCAN": 10.6, "PBEsol": 11.1, "RPBE": 10.07, "optB86b-vdW": 10.6}}}, "B-rich": {"each route's highest saddle over the guest on its lowest site, eV": {"by Hf vacancies": {"r²SCAN": 7.39, "PBEsol": 7.87, "RPBE": 7.13, "optB86b-vdW": 7.48}}}}, "notes_on_the_results": {"doubts": ["In r²SCAN the guest and a vacancy on the Hf sites still repel by 0.58 eV when 5.43 Å apart. If that comes from the cell's size, that site's solution, binding and activation energies are off by up to as much.", "The route by Hf vacancies has doubts, which its own record lists."]}, "run_times": ["r²SCAN relaxation of the perfect supercell, in our DFT code (192 atoms): 156 s on 16 vCPUs (AMD EPYC).", "r²SCAN single points at the full cutoff, on the fine mesh with a search for lower electronic states, and on the coarse mesh, in our DFT code (192 atoms): 618 s on 32 vCPUs (AMD EPYC).", "single points in PBEsol, RPBE, optB86b-vdW, in our DFT code (192 atoms): 311 s on 8 vCPUs (AMD EPYC).", "relaxations of a reference crystal or molecule in each functional, in our DFT code, 8 runs (2 to 36 atoms): 7 to 49 s each on 8 vCPUs (AMD EPYC).", "a search for single sites' forms with the learned potential PET-OMat-S 1.0, which only proposes structures (192 atoms): 126 s on 4 vCPUs (AMD EPYC).", "r²SCAN relaxations of one site, in our DFT code (192 atoms): 230 s on 8 vCPUs (AMD EPYC 9755).", "r²SCAN single points at the full cutoff, on the fine mesh with a search for lower electronic states, and on the coarse mesh, in our DFT code (192 atoms): 44 s on one H100.", "single points in PBEsol, RPBE, optB86b-vdW, in our DFT code (192 atoms): 16 s on one H100."]}